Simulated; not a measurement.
{"formula": "Sn2BiAs", "space_group": "R-3m", "property": "orbital make-up of the electronic states", "method": {"name": "r²SCAN+rVV10, with Löwdin's projections of the states", "program": "our DFT code", "known_error": "In our tests on 61 crystals, our DFT code and VASP agreed within 0.05 eV on a centre and 1 point on a share nine times in ten, but another choice of orbitals often changes a share by 10 to 60% of itself, and typically moves a centre by 0.1 eV, or by 0.3 for an early metal's d and 0.7 for a metal's p."}, "notes": ["Our DFT code projects the states on free atoms' orbitals, made orthogonal by Löwdin's method, and our own script averages over energy, so counts and shares are approximate.", "A shell's centre is the mean energy of the middle 80% of its filled states, over all its element's atoms, and its marks are the means around their 10% and 90% points. Its count includes its share of the bonds, so a formally empty shell has one too.", "Energies are from the Fermi level, and states are counted down to −17 eV. A shell may have gaps between its marks, so its centre is a mean and needn't be a level. Weight in a distant band can pull a mark far out, and the centre too.", "Densities of states are of both spins, and are converged to about 5%, except beside narrow peaks and in dips. Those at the Fermi level are averaged over about 0.1 eV, so beside a steep edge they take in its tail.", "The rest of the states lies in shells that aren't named, such as most elements' outer s, or in no orbital, as between the atoms.", "These states are calculated without spin–orbit coupling, which would split Bi 6p and Sn 5p."], "values": {"filled_shells": {"Sn 5s": {"electrons_per_atom": 1.6, "centre_eV": -6.79, "lower_mark_eV": -10.5, "upper_mark_eV": -2.0}, "Sn 5p": {"electrons_per_atom": 2.2, "centre_eV": null, "lower_mark_eV": null, "upper_mark_eV": -0.7}, "Bi 6s": {"electrons_per_atom": 1.8, "centre_eV": -10.85, "lower_mark_eV": -12.3, "upper_mark_eV": -5.5}, "Bi 6p": {"electrons_per_atom": 3.2, "centre_eV": -2.75, "lower_mark_eV": -7.2, "upper_mark_eV": -0.5}, "As 4s": {"electrons_per_atom": 1.7, "centre_eV": -10.85, "lower_mark_eV": -12.5, "upper_mark_eV": -4.9}, "As 4p": {"electrons_per_atom": 3.5, "centre_eV": -3.37, "lower_mark_eV": -7.4, "upper_mark_eV": -1.0}}, "states_at_the_fermi_level_per_eV_per_atom": 0.45, "mean_states_per_eV_per_atom_in_ranges_from_the_fermi_level": {"−1.5 to 0 eV": 0.51, "−0.3 to 0 eV": 0.47, "0 to 0.3 eV": 0.44, "0 to 1.5 eV": 0.37}, "shares_at_the_fermi_level_percent": {"Bi 6p": 33, "Sn 5p": 33, "As 4p": 15, "Sn 5s": 13, "As 4s": 3, "Bi 6s": 1, "the rest": 2}, "states_at_the_fermi_level_per_eV_per_atom_of_its_element": {"Sn 5s": 0.11, "Sn 5p": 0.29, "Bi 6s": 0.019, "Bi 6p": 0.59, "As 4s": 0.046, "As 4p": 0.27}}, "structure": {"cell": {"a": 4.21, "c": 21.19}, "sites": [["Sn", "6c", 0, 0, 0.2413], ["Bi", "3a", 0, 0, 0], ["As", "3b", 0, 0, 0.5]], "relaxed_in": "r²SCAN+rVV10", "starting_structure": "a calculated one from the Alexandria database"}, "ground_state": {"method": "r²SCAN+rVV10", "program": "our DFT code", "energy_above_hull_meV_per_atom": 80, "magnetic_order": "none"}, "notes_on_the_results": {"notes": ["Part of Sn 5p lies far down, among the s bands, which pull its lower mark down to −11.2 eV, and can pull its centre too, which comes out at −3.67 eV, so neither is given as a value.", "Within 1.5 eV of the Fermi level the density of states, per eV and atom and averaged over about 0.1 eV, is highest (0.60) at the lower end of that range. Within 1.5 eV of the Fermi level it is lowest (0.15) at +1.20 eV."]}, "run_times": {"this_property": ["Our DFT code, r²SCAN+rVV10 single point with density of states (4 atoms, 10×10×10 k-mesh, 18×18×18 k-mesh for the density of states): 30 s on 16 vCPUs (Intel Xeon)."]}}